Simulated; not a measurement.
{"subject": "A step of wet etching: the Ge–Si bond of Ge(SiH₃)₂F–SiH₃, attacked in water by OH⁻, with 3 further water molecules", "context": "The cluster is a free molecule that stands for one site of SiGe, with no lattice to hold it. The etchant is met in TMAH, KOH and ammonia baths. Clusters and etchants are crossed systematically, so this needn't be a workable etch, and one step's rate isn't a film's etch rate.", "cluster_smiles": "[F][Ge:1]([SiH3])([SiH3])[SiH3:2]", "etchant_smiles": "[OH-:3]", "numbered_atoms": "1 is the centre, 2 leaves it, and 3 or an atom like it attacks. Protons on N, O, S and halogens are free to move, so the names are of the starting forms.", "total_charge": -1, "method": {"search": "A learned potential (OrbMol-v2), with a correction for the solvent that we fitted to DFT, searched at random for the complexes, intermediates and saddles, with protons passing directly or by way of the other molecules. It kept only paths on which the named etchant breaks the named bond, though a water may bind the centre too, and which leave the cluster's other bonds whole. So an attack by another of the molecules, on another bond or on a capping group may be faster. Most of that search ran on a quicker network that we taught to copy the potential, which then refined the lowest. All structures are closed shells, so no path by way of radicals, or of the solid's own electrons and holes, was searched.", "structures_and_vibrations": "B3LYP-D4 in PySCF, in a C-PCM continuum of water with SMD's radii (but at least 2 Å for metals), then converged the lowest candidates, followed each saddle downhill to both its ends by relaxations in short steps, and gave the vibrations, by differences of its forces. Its basis is def2-SVP on H to F, and def2-TZVP on heavier atoms without the main groups' f functions, with diffuse functions on N, chalcogens and halogens. Every structure, vibration and energy here is from DFT or beyond. ", "energies": "Final energies are single points by PySCF, in the def2-TZVPD basis with density fitting, in SMD's continuum of water at 25 °C, with SMD18's radii for Br and I and at least 2 Å for each metal. Elements past Kr have def2's scalar-relativistic core potentials, and there is no other relativity, no spin–orbit coupling and no counterpoise correction. The second continuum is C-PCM, with 1.2 times the van der Waals radii (1.32 Å for H, and at least 2.4 Å for metals) and no surface tensions. The values in a vacuum are on the same structures. There most ions with two or more negative charges don't bind their last electrons, which only the basis holds in. CCSD(T) is a composite estimate of its basis limit in a vacuum, with ωB97M-V's solvation energy added: Hartree–Fock in quadruple zeta, MP2's correlation extrapolated from triple and quadruple zeta (both by PySCF), and Psi4's DLPNO-CCSD(T) less its local MP2 in triple zeta, with its normal cut-offs, but for a tight one on pairs and looser ones on triples. The bases are jun-cc-pV(n+d)Z for H, B to F and Al to Cl, cc-pwCVnZ for the d block, and aug-cc-pwCVnZ less its highest diffuse shell for the heavier p block, with core potentials from Cu on. The d block's outer cores and the heavier p block's d shells are correlated, and other cores are frozen. On 14 small reactions of ours, the local approximation was 0.014 eV (0.6% of their mean size) from canonical CCSD(T) on average, and at most 0.04 eV (3%), and bound every complex a little too weakly.", "charges_and_bond_orders": "Charges, Wiberg's bond orders (both in intrinsic atomic orbitals) and frontier levels are ωB97M-V's in SMD. Atoms are numbered by their lines in that point's own structure, and angles are in degrees.", "free_energies": "A free energy adds to each method's energy the zero-point and thermal terms of a rigid rotor and harmonic oscillator, with Grimme's free-rotor entropy for soft modes, at 1 mol/L. Each state is the lowest arrangement that was found for it, with no symmetry number or entropy of conformers, so values are for one bond. Changes of conformer and of hydrogen bonds, the moves of protons away from an intermediate's centre or within the reactants' and products' complexes, and a metal's uptake of water are all taken to be fast.", "barriers_and_rates": "The barrier is the largest rise in free energy along the path, from the separate reactants, their complex, or any intermediate that is reached before that rise's top. B3LYP-D4, with estimated thermal terms, judges which minima off the path are so reached. But where such a minimum seemed deep enough to raise the barrier, and its way in lay within about 30 kJ/mol of that top, ωB97M-V at 25 °C settles it for all methods. Every method's barrier is along the path that is lowest by ωB97M-V, which needn't be its own lowest. Rates are Eyring's, with no tunnelling or recrossing. The continuum is that of pure water at 25 °C at every temperature, which is a rough stand-in for a hot or concentrated bath, and its own entropy is counted in the energy. Bringing molecules together costs a gas's entropy here, so a barrier from the separate reactants probably grows too fast with temperature, by roughly 15 kJ/mol in 100 K, and these rates give no reliable activation energy."}, "known_errors": "These calculations missed their check against measurements, in every method. On 31 measured rates of molecules in water, ωB97M-V's barriers are 13 kJ/mol (17%) off on average, which is over a hundredfold in rate. It orders 49 of 53 clearly different pairs of molecules' rates rightly, but its differences are about as far off as the measured ones are large. Against 19 etch rates of Si, Ge and their compounds, each taken as one site's barrier, it's 27 kJ/mol (30%) off, and orders only 16 of 21 clear pairs rightly, so it doesn't predict selectivities. Its 22 activation energies are 30 kJ/mol (51%) too low on average. No molecule tested an oxidation, fluoride's attack on Si, or any bond of Si or Ge but Si–O, and nothing tested HfO₂, ZrO₂, a low-k film or any III–V compound but AlN. For bonds of Ge, ωB97M-V rightly makes SiGe slower than Si in TMAH, but with a barrier 40 kJ/mol (46%) too high. That of Ge in H₂O₂ is 57 (83%) too high, which wrongly makes it slower than Si there, though it really etches far faster. Water's own path also runs in such a bath, so a barrier above water's doesn't mean that this etchant slows the step. In our own tests, three new searches in place of the one, with an earlier and less thorough way of following them up, moved 102 barriers by 4 kJ/mol (6%) on average, 13 of them by over 10, and by at most 26. Converging and vibrating the structures again in a triple-zeta basis on every atom moved 21 smaller cases' barriers by 1.2 kJ/mol (1.4%) on average, and by at most 4. The forces leave out the grid's response. Adding it, on a finer grid, moved 34 structures' free energies by 0.3 kJ/mol on average (0.4% of a typical barrier), and by at most 3.", "separate_reactants": {"about": "The zero of every level is the cluster alone at 1 mol/L, and the etchant together with its waters at 1 mol/L, each in the continuum.", "cluster": {"centre": "Ge2", "centre's_charge": 0.37, "centre's_neighbours": [{"atoms": "Ge2–Si5", "group": "SiH₃, which leaves", "length_ang": 2.404, "bond_order": 0.96, "charge": 0.45}, {"atoms": "Ge2–F1", "group": "F", "length_ang": 1.836, "bond_order": 0.57, "charge": -0.61, "hydrogen_bonds_accepted": 0, "angle_from_the_leaving_atom": 103}, {"atoms": "Ge2–Si3", "group": "SiH₃", "length_ang": 2.404, "bond_order": 0.96, "charge": 0.44, "angle_from_the_leaving_atom": 115}, {"atoms": "Ge2–Si4", "group": "SiH₃", "length_ang": 2.403, "bond_order": 0.96, "charge": 0.45, "angle_from_the_leaving_atom": 116}], "highest_filled_eV": -9.621, "lowest_empty_eV": 0.574}, "etchant_with_its_waters": {"molecules": "OH⁻ + 3 H₂O", "highest_filled_eV": -9.85}}, "mechanism": "associative: the centre takes a new group, and the bond breaks afterwards", "lowest_path_found": [{"point": "the reactants' complex", "molecules": "GeSi₃H₉F + OH⁻ + 3 H₂O", "free_energy_at_25_C_kJ_per_mol": {"ωB97M-V": 16.7, "PBE0-D3(BJ)": 21.3, "r²SCAN-D4": 16.2, "LC-ωPBE-D3(BJ)": 19.6, "ωB97M-V in C-PCM": 15.0}, "energy_without_thermal_terms_by_ωB97M-V_kJ_per_mol": -41.4, "centre": "Ge2", "centre's_charge": 0.36, "centre's_neighbours": [{"atoms": "Ge2–Si5", "group": "SiH₃, which leaves", "length_ang": 2.398, "bond_order": 0.97, "charge": 0.44}, {"atoms": "Ge2–F1", "group": "F", "length_ang": 1.888, "bond_order": 0.48, "charge": -0.66, "hydrogen_bonds_accepted": 0, "angle_from_the_leaving_atom": 98}, {"atoms": "Ge2–Si3", "group": "SiH₃", "length_ang": 2.393, "bond_order": 0.97, "charge": 0.44, "angle_from_the_leaving_atom": 118}, {"atoms": "Ge2–Si4", "group": "SiH₃", "length_ang": 2.393, "bond_order": 0.97, "charge": 0.45, "angle_from_the_leaving_atom": 116}], "imaginary_modes_counted_as_real_per_cm": ["28i"]}, {"point": "saddle 1", "what": "Between the two ends of its descents, Ge2–O8 forms, H20 moves from O9 to O6 and H22 moves from O8 to O9.", "unstable_mode_per_cm": "727i", "that_mode_mostly_changes": ["O6–H20", "O9–H20"], "free_energy_at_25_C_kJ_per_mol": {"ωB97M-V": 29.4, "PBE0-D3(BJ)": 32.3, "r²SCAN-D4": 25.2, "LC-ωPBE-D3(BJ)": 32.3, "ωB97M-V in C-PCM": 29.1}, "energy_without_thermal_terms_by_ωB97M-V_kJ_per_mol": -31.0, "centre": "Ge2", "centre's_charge": 0.37, "centre's_neighbours": [{"atoms": "Ge2–Si5", "group": "SiH₃, which leaves", "length_ang": 2.401, "bond_order": 0.97, "charge": 0.44}, {"atoms": "Ge2–F1", "group": "F", "length_ang": 1.873, "bond_order": 0.51, "charge": -0.65, "hydrogen_bonds_accepted": 0, "angle_from_the_leaving_atom": 100}, {"atoms": "Ge2–Si3", "group": "SiH₃", "length_ang": 2.394, "bond_order": 0.97, "charge": 0.45, "angle_from_the_leaving_atom": 117}, {"atoms": "Ge2–Si4", "group": "SiH₃", "length_ang": 2.394, "bond_order": 0.97, "charge": 0.45, "angle_from_the_leaving_atom": 116}, {"atoms": "Ge2–O8", "group": "OH₂", "length_ang": 2.635, "bond_order": 0.12, "charge": -0.76, "hydrogen_bonds_accepted": 1, "angle_from_the_leaving_atom": 82}], "other_changing_bonds": [{"atoms": "O6–H20", "length_ang": 1.27, "bond_order": 0.39}, {"atoms": "O8–H22", "length_ang": 1.021, "bond_order": 0.67}, {"atoms": "O9–H20", "length_ang": 1.166, "bond_order": 0.48}]}, {"point": "intermediate 1", "what": "an adduct", "molecules": "GeSi₃H₁₀OF⁻ + 3 H₂O", "free_energy_at_25_C_kJ_per_mol": {"ωB97M-V": -17.7, "PBE0-D3(BJ)": -7.5, "r²SCAN-D4": -12.0, "LC-ωPBE-D3(BJ)": -14.9, "ωB97M-V in C-PCM": -15.9}, "energy_without_thermal_terms_by_ωB97M-V_kJ_per_mol": -81.6, "centre": "Ge2", "centre's_charge": 0.34, "centre's_neighbours": [{"atoms": "Ge2–Si5", "group": "SiH₃, which leaves", "length_ang": 2.383, "bond_order": 0.97, "charge": 0.45}, {"atoms": "Ge2–F1", "group": "F", "length_ang": 2.302, "bond_order": 0.18, "charge": -0.71, "hydrogen_bonds_accepted": 1, "angle_from_the_leaving_atom": 79}, {"atoms": "Ge2–Si3", "group": "SiH₃", "length_ang": 2.382, "bond_order": 0.97, "charge": 0.44, "angle_from_the_leaving_atom": 117}, {"atoms": "Ge2–Si4", "group": "SiH₃", "length_ang": 2.384, "bond_order": 0.97, "charge": 0.44, "angle_from_the_leaving_atom": 117}, {"atoms": "Ge2–O6", "group": "OH", "length_ang": 1.957, "bond_order": 0.54, "charge": -0.84, "hydrogen_bonds_accepted": 2, "angle_from_the_leaving_atom": 102}], "imaginary_modes_counted_as_real_per_cm": ["43i"]}, {"point": "held point 1", "what": "No lower saddle was found for this part, in which Ge2–Si5 breaks. In its place this is the structure relaxed with Ge2–Si5 held apart, from which DFT falls to the bonded side when it's let go.", "force_left_on_that_bond_eV_per_ang": 0.06, "free_energy_at_25_C_kJ_per_mol": {"ωB97M-V": 85.5, "PBE0-D3(BJ)": 98.2, "r²SCAN-D4": 96.3, "LC-ωPBE-D3(BJ)": 107.4, "ωB97M-V in C-PCM": 80.2}, "energy_without_thermal_terms_by_ωB97M-V_kJ_per_mol": 16.2, "centre": "Ge2", "centre's_charge": 0.84, "centre's_neighbours": [{"atoms": "Ge2–Si5", "group": "SiH₃, which leaves", "length_ang": 3.458, "bond_order": 0.15, "charge": -0.24}, {"atoms": "Ge2–F1", "group": "F", "length_ang": 1.843, "bond_order": 0.54, "charge": -0.63, "hydrogen_bonds_accepted": 0, "angle_from_the_leaving_atom": 90}, {"atoms": "Ge2–Si3", "group": "SiH₃", "length_ang": 2.385, "bond_order": 0.95, "charge": 0.42, "angle_from_the_leaving_atom": 71}, {"atoms": "Ge2–Si4", "group": "SiH₃", "length_ang": 2.381, "bond_order": 0.94, "charge": 0.43, "angle_from_the_leaving_atom": 72}, {"atoms": "Ge2–O6", "group": "OH", "length_ang": 1.87, "bond_order": 0.67, "charge": -0.86, "hydrogen_bonds_accepted": 1, "angle_from_the_leaving_atom": 173}]}, {"point": "intermediate 2", "what": "an intermediate with the bond broken and a new group on the centre", "molecules": "GeSi₂H₇OF + SiH₃⁻ + 3 H₂O", "free_energy_at_25_C_kJ_per_mol": {"ωB97M-V": 79.1, "PBE0-D3(BJ)": 83.0, "r²SCAN-D4": 81.4, "LC-ωPBE-D3(BJ)": 95.6, "ωB97M-V in C-PCM": 73.3}, "energy_without_thermal_terms_by_ωB97M-V_kJ_per_mol": 8.9, "centre": "Ge2", "centre's_charge": 0.84, "centre's_neighbours": [{"atoms": "Ge2–Si5", "group": "SiH₃, which leaves", "length_ang": 3.478, "bond_order": 0.14, "charge": -0.27}, {"atoms": "Ge2–F1", "group": "F", "length_ang": 1.862, "bond_order": 0.51, "charge": -0.64, "hydrogen_bonds_accepted": 0, "angle_from_the_leaving_atom": 159}, {"atoms": "Ge2–Si3", "group": "SiH₃", "length_ang": 2.389, "bond_order": 0.95, "charge": 0.43, "angle_from_the_leaving_atom": 70}, {"atoms": "Ge2–Si4", "group": "SiH₃", "length_ang": 2.402, "bond_order": 0.94, "charge": 0.42, "angle_from_the_leaving_atom": 74}, {"atoms": "Ge2–O6", "group": "OH", "length_ang": 1.819, "bond_order": 0.78, "charge": -0.86, "hydrogen_bonds_accepted": 1, "angle_from_the_leaving_atom": 103}], "imaginary_modes_counted_as_real_per_cm": ["12i"]}, {"point": "saddle 2", "what": "Between the two ends of its descents, H24 moves from O7 to Si5.", "unstable_mode_per_cm": "1100i", "that_mode_mostly_changes": ["O7–H24", "Si5–H24"], "free_energy_at_25_C_kJ_per_mol": {"ωB97M-V": 88.0, "PBE0-D3(BJ)": 87.6, "r²SCAN-D4": 76.6, "LC-ωPBE-D3(BJ)": 100.6, "ωB97M-V in C-PCM": 83.6}, "energy_without_thermal_terms_by_ωB97M-V_kJ_per_mol": 35.4, "centre": "Ge2", "centre's_charge": 0.87, "centre's_neighbours": [{"atoms": "Ge2–Si5", "group": "SiH₃, which leaves", "length_ang": 4.085, "bond_order": 0, "charge": -0.02}, {"atoms": "Ge2–F1", "group": "F", "length_ang": 1.834, "bond_order": 0.55, "charge": -0.62, "hydrogen_bonds_accepted": 0, "angle_from_the_leaving_atom": 101}, {"atoms": "Ge2–Si3", "group": "SiH₃", "length_ang": 2.409, "bond_order": 0.93, "charge": 0.41, "angle_from_the_leaving_atom": 69}, {"atoms": "Ge2–Si4", "group": "SiH₃", "length_ang": 2.405, "bond_order": 0.94, "charge": 0.42, "angle_from_the_leaving_atom": 149}, {"atoms": "Ge2–O7", "group": "OH", "length_ang": 1.781, "bond_order": 0.86, "charge": -0.88, "hydrogen_bonds_accepted": 2, "angle_from_the_leaving_atom": 44}], "other_changing_bonds": [{"atoms": "Si5–H24", "length_ang": 1.853, "bond_order": 0.53}, {"atoms": "O7–H24", "length_ang": 1.224, "bond_order": 0.4}]}, {"point": "the products' complex", "molecules": "GeSi₂H₈O₂F⁻ + SiH₄ + 2 H₂O", "free_energy_at_25_C_kJ_per_mol": {"ωB97M-V": -23.8, "PBE0-D3(BJ)": 1.7, "r²SCAN-D4": -14.1, "LC-ωPBE-D3(BJ)": -11.3, "ωB97M-V in C-PCM": -27.7}, "energy_without_thermal_terms_by_ωB97M-V_kJ_per_mol": -87.8, "centre": "Ge2", "centre's_charge": 0.9, "centre's_neighbours": [{"atoms": "Ge2–Si5", "group": "SiH₄, which leaves", "length_ang": 4.492, "bond_order": 0, "charge": 0.57}, {"atoms": "Ge2–F1", "group": "F", "length_ang": 2.068, "bond_order": 0.31, "charge": -0.73, "hydrogen_bonds_accepted": 0}, {"atoms": "Ge2–Si3", "group": "SiH₃", "length_ang": 2.391, "bond_order": 0.94, "charge": 0.39}, {"atoms": "Ge2–Si4", "group": "SiH₃", "length_ang": 2.395, "bond_order": 0.93, "charge": 0.39}, {"atoms": "Ge2–O6", "group": "OH", "length_ang": 1.854, "bond_order": 0.67, "charge": -0.86, "hydrogen_bonds_accepted": 1}, {"atoms": "Ge2–O8", "group": "OH", "length_ang": 1.939, "bond_order": 0.55, "charge": -0.89, "hydrogen_bonds_accepted": 1}]}], "barrier": {"at_25_C_kJ_per_mol": {"ωB97M-V": 105.7, "PBE0-D3(BJ)": 105.8, "r²SCAN-D4": 108.3, "LC-ωPBE-D3(BJ)": 122.3, "ωB97M-V in C-PCM": 99.6}, "range_over_the_methods_kJ_per_mol": 22.7, "that_range_as_percent_of_ωB97M-V's_barrier": 21, "by_ωB97M-V_it_runs": "from intermediate 1 to saddle 2", "its_parts_by_ωB97M-V_kJ_per_mol": {"energy_in_a_vacuum": 96.7, "the_continuum": 20.2, "zero_point_energy": -15.1, "thermal_enthalpy": -3.3, "minus_T_times_entropy": 7.1}, "the_same_rise_by_the_structures'_B3LYP-D4_kJ_per_mol": 103.3}, "rates": [{"celsius": 25, "barrier_by_ωB97M-V_kJ_per_mol": 105.7, "log10_of_the_rate_per_second_with_1_mol_per_L_of_etchant": {"ωB97M-V": -5.7, "PBE0-D3(BJ)": -5.7, "r²SCAN-D4": -6.2, "LC-ωPBE-D3(BJ)": -8.6, "ωB97M-V in C-PCM": -4.6}, "log10_of_the_dilute_rate_constant_from_the_separate_reactants_by_ωB97M-V_L_per_mol_s": -2.6}, {"celsius": 80, "barrier_by_ωB97M-V_kJ_per_mol": 106.6, "log10_of_the_rate_per_second_with_1_mol_per_L_of_etchant": {"ωB97M-V": -2.9, "PBE0-D3(BJ)": -3.2, "r²SCAN-D4": -3.3, "LC-ωPBE-D3(BJ)": -5.4, "ωB97M-V in C-PCM": -2.0}}], "net_reaction": {"about": "That bond's reaction with the neutral reagent, between separate molecules in the continuum with no explicit water, each at 1 mol/L but for water, which is pure. Against eight measured equilibria, ωB97M-V's net reactions are 28 kJ/mol (109%) too favourable for the four in which HF replaces a borate's OH, and 6 (47%) off on average for the rest.", "smiles": "O + [F][Ge]([SiH3])([SiH3])[SiH3] >> [OH][Ge]([F])([SiH3])[SiH3] + [SiH4]", "free_energy_at_25_C_kJ_per_mol": {"ωB97M-V": -25.7, "PBE0-D3(BJ)": -9.4, "r²SCAN-D4": -22.1, "LC-ωPBE-D3(BJ)": -15.6, "CCSD(T)": -18.8, "ωB97M-V in C-PCM": -26.7}, "energy_without_thermal_terms_by_ωB97M-V_kJ_per_mol": -9.7}, "other_saddles_or_held_points": {"about": "These are the structures' own B3LYP-D4 energies, with no thermal terms, above the reactants' complex. None is on the paths above.", "list": [{"between": ["intermediate 1", "an adduct"], "is_a_saddle": true, "energy_kJ_per_mol": 1.5, "changing_bonds_ang": ["Ge–O 2.34", "O–H 1.16", "O–H 1.27"]}, {"between": ["intermediate 2", "a side reaction's product"], "is_a_saddle": true, "energy_kJ_per_mol": 76.6, "changing_bonds_ang": ["F–Ge 1.83", "Ge–Si 3.28"]}, {"between": ["an intermediate with the bond broken and a new group on the centre", "a side reaction's product"], "is_a_saddle": true, "energy_kJ_per_mol": 81.0, "changing_bonds_ang": ["F–Ge 1.84", "Ge–O 2.94"]}, {"between": ["the products' complex", "an intermediate with the bond broken and a new group on the centre"], "is_a_saddle": true, "energy_kJ_per_mol": 91.0, "changing_bonds_ang": ["Si–H 1.87", "O–H 1.22"]}, {"between": ["the products' complex", "intermediate 1"], "is_a_saddle": true, "energy_kJ_per_mol": 208.5, "changing_bonds_ang": ["Ge–Si 2.75", "Si–H 1.62", "O–H 1.63"]}]}, "starts_in_the_search": 8346, "series": ["Ge–SiH₃, with F or SiH₃ on the centre, in which what changes is the number of SiH₃ groups on the centre", "MF with three M′H₃ groups, one of which leaves, in which what changes is the elements M and M′", "Ge(SiH₃)₂F–SiH₃ with each etchant"], "structures_ang": {"the separate cluster": ["F 1.434 1.376 1.037", "Ge 0.258 0.251 0.186", "Si -0.240 -1.398 1.863", "Si 1.549 -0.556 -1.673", "Si -1.567 1.710 -0.377", "H -0.883 -0.749 3.033", "H 1.014 -2.068 2.290", "H -1.166 -2.399 1.275", "H 2.745 -1.278 -1.171", "H 0.705 -1.481 -2.471", "H 1.975 0.588 -2.517", "H -1.080 2.810 -1.246", "H -2.149 2.275 0.866", "H -2.597 0.920 -1.098"], "the reactants' complex": ["F -0.954 -0.680 3.554", "Ge -0.847 -0.233 1.722", "Si 0.537 1.713 1.877", "Si -3.166 0.073 1.218", "Si 0.154 -2.269 0.944", "O 1.885 2.585 -2.302", "O -0.738 0.385 -0.739", "O 1.602 0.064 -1.636", "O 1.198 -2.098 -3.059", "H 0.760 2.075 3.302", "H -0.113 2.859 1.191", "H 1.853 1.457 1.241", "H -3.987 -0.053 2.451", "H -3.390 1.420 0.632", "H -3.615 -0.953 0.242", "H 1.628 -2.126 0.834", "H -0.143 -3.348 1.923", "H -0.394 -2.659 -0.380", "H 2.554 2.624 -3.000", "H -0.974 1.307 -0.920", "H 0.235 0.266 -1.105", "H 2.182 -0.128 -0.885", "H 0.550 -2.610 -2.554", "H 1.817 1.604 -2.058", "H 1.367 -1.274 -2.492"], "saddle 1": ["F -2.426 2.724 0.951", "Ge -1.374 1.376 0.187", "Si -3.033 -0.282 -0.293", "Si -0.411 2.530 -1.678", "Si 0.099 0.918 2.027", "O 2.925 -2.081 0.987", "O 2.939 -0.199 -0.933", "O 0.082 -0.484 -0.981", "O 0.581 -2.536 0.516", "H -3.064 -0.567 -1.750", "H -4.377 0.196 0.129", "H -2.720 -1.536 0.437", "H -0.969 3.905 -1.770", "H 1.062 2.622 -1.517", "H -0.717 1.805 -2.937", "H -0.048 2.007 3.028", "H -0.256 -0.372 2.671", "H 1.509 0.866 1.573", "H 3.434 -2.878 0.781", "H 1.703 -2.351 0.771", "H 1.973 -0.157 -1.079", "H 0.223 -1.315 -0.407", "H -0.249 -0.805 -1.833", "H 3.021 -0.905 -0.228", "H 0.090 -2.481 1.348"], "intermediate 1": ["F -1.391 -0.335 1.902", "Ge 0.248 0.072 0.336", "Si -1.137 -1.413 -0.910", "Si -0.572 2.287 0.662", "Si 1.531 -0.891 2.099", "O 1.607 0.356 -1.043", "O -3.915 0.048 1.590", "O 2.731 -2.044 -1.625", "O 0.398 1.442 -3.216", "H -0.597 -1.682 -2.270", "H -2.498 -0.835 -1.063", "H -1.261 -2.713 -0.200", "H -0.482 2.677 2.094", "H -1.994 2.379 0.240", "H 0.202 3.281 -0.133", "H 1.073 -2.278 2.372", "H 1.391 -0.095 3.347", "H 2.981 -0.950 1.759", "H 2.301 0.958 -0.735", "H 2.347 -1.154 -1.409", "H -4.067 -0.022 0.636", "H 3.134 -2.343 -0.797", "H 0.861 1.067 -2.422", "H -2.929 -0.098 1.696", "H 0.038 2.288 -2.911"], "held point 1": ["F -3.140 0.479 -0.159", "Ge -1.312 0.663 0.002", "Si -0.486 -0.163 -2.078", "Si -0.876 0.101 2.274", "Si -0.984 -2.773 0.224", "O -1.291 2.517 -0.237", "O 1.144 3.281 -1.221", "O 1.481 1.126 0.580", "O 2.611 -1.390 0.156", "H -0.125 0.987 -2.959", "H -1.564 -0.929 -2.750", "H 0.717 -1.003 -1.900", "H -0.598 1.349 3.044", "H 0.278 -0.812 2.411", "H -2.089 -0.528 2.858", "H -1.428 -3.610 1.422", "H -1.277 -3.815 -0.854", "H 0.512 -3.090 0.356", "H -1.518 3.004 0.571", "H 0.223 3.089 -0.911", "H 1.133 3.070 -2.167", "H 1.951 0.297 0.344", "H 1.626 1.767 -0.145", "H 3.173 -1.630 0.910", "H 1.839 -1.987 0.227"], "intermediate 2": ["F 0.005 1.252 3.165", "Ge -0.265 0.338 1.566", "Si -2.292 -0.854 1.992", "Si 1.977 -0.440 1.196", "Si -0.534 -2.336 -0.643", "O -0.682 1.765 0.517", "O -1.481 0.674 -1.894", "O 1.125 1.046 -2.755", "O 1.627 2.687 -0.616", "H -3.270 -0.579 0.914", "H -2.867 -0.378 3.284", "H -2.017 -2.305 2.113", "H 2.171 -1.707 1.939", "H 2.906 0.584 1.743", "H 2.257 -0.639 -0.245", "H 0.270 -2.640 -1.903", "H 0.337 -3.099 0.343", "H -1.620 -3.390 -0.817", "H 0.138 2.191 0.157", "H -1.342 1.222 -1.086", "H -1.325 -0.230 -1.519", "H 1.568 0.204 -2.570", "H 0.176 0.883 -2.525", "H 1.528 2.143 -1.439", "H 1.610 3.608 -0.916"], "saddle 2": ["F -0.101 -2.326 1.147", "Ge 0.077 -1.268 -0.340", "Si -1.539 -2.215 -1.857", "Si 2.450 -1.281 -0.727", "Si -3.436 0.813 -0.213", "O 2.875 2.193 1.624", "O -0.428 0.340 0.234", "O 0.604 1.029 2.622", "O 1.228 2.345 -0.709", "H -2.825 -2.424 -1.148", "H -1.025 -3.522 -2.342", "H -1.729 -1.301 -3.009", "H 2.746 -0.541 -1.978", "H 3.126 -0.630 0.422", "H 2.917 -2.684 -0.856", "H -3.961 0.629 -1.620", "H -3.986 2.183 0.122", "H -4.382 -0.075 0.564", "H 3.516 1.488 1.447", "H 1.873 2.374 0.028", "H 2.112 1.734 2.059", "H 0.734 0.210 3.123", "H 0.188 0.743 1.762", "H -1.624 0.539 0.064", "H 0.589 1.649 -0.421"], "the products' complex": ["F 1.130 -1.478 -1.997", "Ge -0.237 -0.757 -0.622", "Si 1.705 -0.112 0.616", "Si -1.189 0.362 -2.514", "Si 0.909 3.584 -0.780", "O -0.731 -2.538 -0.471", "O -0.069 -3.437 2.077", "O -1.511 -0.255 0.750", "O -1.042 -1.066 3.244", "H 2.525 -1.316 0.911", "H 1.384 0.566 1.901", "H 2.527 0.822 -0.199", "H -1.625 -0.650 -3.514", "H -2.367 1.198 -2.154", "H -0.176 1.243 -3.152", "H 1.728 3.105 -1.919", "H -0.016 2.508 -0.346", "H 1.794 3.953 0.351", "H -0.203 -3.021 -1.127", "H -0.290 -3.180 1.151", "H -0.353 -2.653 2.597", "H -1.235 -0.722 2.323", "H -2.426 -0.441 0.490", "H -0.349 -0.482 3.587", "H 0.118 4.767 -1.200"]}, "run_times": ["search by a learned potential (OrbMol-v2) plus a model of solvation (25 atoms): 588 s on 32 vCPUs (AMD EPYC).", "convergence of saddles, with the descents to their ends, by B3LYP-D4 in C-PCM water, in PySCF, 15 runs (25 atoms): 62 to 1,594 s each on 8 vCPUs (AMD EPYC, Intel Xeon).", "relaxation of the lowest candidates by B3LYP-D4 in C-PCM water, in PySCF, 4 runs (25 atoms): 429 to 526 s each on 8 vCPUs (AMD EPYC, Intel Xeon).", "vibrations by B3LYP-D4 in C-PCM water, in PySCF, 8 runs (14 to 25 atoms): 138 to 908 s each on 16 vCPUs (AMD EPYC, Intel Xeon).", "def2-TZVPD single points in PySCF, in four functionals in SMD water, and in ωB97M-V also in C-PCM and a vacuum, 13 runs (3 to 25 atoms): 18 to 949 s each on 4 vCPUs (AMD EPYC, Intel Xeon).", "search by a learned potential (OrbMol-v2) plus a model of solvation, 3 runs (11 to 14 atoms): 20 to 298 s each on 16 vCPUs (AMD EPYC).", "relaxation of the lowest candidates by B3LYP-D4 in C-PCM water, in PySCF, 5 runs (3 to 14 atoms): 15 to 122 s each on 4 vCPUs (AMD EPYC).", "vibrations by B3LYP-D4 in C-PCM water, in PySCF, 4 runs (3 to 12 atoms): 7 to 341 s each on 4 vCPUs (AMD EPYC).", "search by a learned potential (OrbMol-v2) plus a model of solvation, 2 runs (3 to 5 atoms): 10 to 16 s each on 4 vCPUs (AMD EPYC)."]}